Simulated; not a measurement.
{"formula": "NaLuTe2", "space_group": "R-3m", "property": "relaxed structure and formation energy", "method": {"name": "r²SCAN+rVV10", "program": "dft"}, "notes": ["A learned potential took the relaxation's first steps, and DFT finished it. No distortion of lower symmetry was looked for, except any that an order of spins or orbitals brings, so the crystal may be unstable against one.", "The values with spin–orbit coupling rest on a further run, with no atom moved. All the others leave it out.", "The hull is built from a list of measured and predicted phases of these elements, in the same method. Most of those were relaxed by a learned potential and then loosely by DFT, which in a few left the potential's cell as it was.", "The formation energy is relative to bcc Na, hcp Lu (ferromagnetic in r²SCAN+rVV10, unlike the real metal; the moments lower that metal by about 25 meV per Lu atom) and trigonal Te.", "The gap in r²SCAN+rVV10 is typically 20 to 30% too narrow, by our tests.", "With spin–orbit coupling a gap in r²SCAN+rVV10 is usually too narrow, so it needn't be nearer the real one than the gap without."], "structure": {"cell": {"a": 4.321, "c": 22.287}, "sites": [["Na", "3a", 0, 0, 0], ["Lu", "3b", 0, 0, 0.5], ["Te", "6c", 0, 0, 0.2435]], "relaxed_in": "r²SCAN+rVV10", "before_relaxation": {"source": "a calculated one, made by putting other elements into a structure from the Materials Project or the Crystallography Open Database and relaxing it with the learned potential PET-OMat", "space_group": "R-3m", "cell": {"a": 4.371, "c": 22.648}, "sites": [["Na", "3a", 0, 0, 0], ["Lu", "3b", 0, 0, 0.5], ["Te", "6c", 0, 0, 0.2423]]}}, "values": {"formation_energy_eV_per_atom": -1.49, "energy_above_hull_meV_per_atom": 0, "cohesive_energy_eV_per_atom": 4.17, "band_gap_eV": 1.51, "gap_is_direct": false, "least_direct_gap_eV": 2.7, "density_g_per_cm3": 6.26, "volume_Å3_per_atom": 30.04, "magnetic_order": "none", "formation_energy_with_spin_orbit_eV_per_atom": -1.481, "band_gap_with_spin_orbit_eV": 1.2, "least_direct_gap_with_spin_orbit_eV": 2.3, "dimensions_of_bonding": 3, "is_polar": false, "nearest_neighbours_Å": {"Lu–Te": 3.03, "Na–Te": 3.2}, "neighbours": {"Na": "6 Te at 3.20 Å [NaTe₆ octahedron, angles 85 to 95°]", "Lu": "6 Te at 3.03 Å [LuTe₆ octahedron]", "Te": "3 Lu at 3.03 Å and 3 Na at 3.20 Å"}, "lowest_mixture_of_other_formulas": [{"formula": "Lu2Te3", "space_group": "Fddd", "share_of_atoms": 0.625, "formation_energy_eV_per_atom": -1.55, "structure_is_from": "the Materials Project"}, {"formula": "Na2Te", "space_group": "Fm-3m", "share_of_atoms": 0.375, "formation_energy_eV_per_atom": -1.104, "structure_is_from": "the Materials Project"}], "energy_above_that_mixture_meV_per_atom": -108}, "notes_on_the_results": {"notes": ["Through its 6 Te, Na shares edges with 6 Na and 6 Lu, and corners with 6 Lu. Through its 6 Te, Lu shares edges with 6 Na and 6 Lu, and corners with 6 Na.", "Another structure of this formula, one built by analogy with a form of NaPrTe₂, in space group Fd-3m, lies 7 meV per atom above the crystal.", "The relaxed crystal is itself among the listed phases, one built by analogy with a form of NaSmTe₂.", "No moments survive from a start with parallel spins.", "The band gap is indirect, from Γ to the zone-boundary point k = (0, 0.5, 1). The least direct gap lies at Γ. Here k is in the reciprocal axes of the conventional cell."], "on_the_method": {"known_error": "On compounds with a large volume per atom in our tests, it missed measured formation enthalpies by 0.06 eV per atom and volumes by 1.7% on average. Its competing phases and elements may have used any of our builds. Put on one zero, their energies agreed within 0.13 meV per atom in nine of ten, but about one magnetic run in fifty ended in another state."}}, "run_times": {"relaxation_and_ground_state": ["The learned potential PET-MAD, first guess at the structure, which DFT may not use (4 atoms): 21 s on 4 vCPUs (AMD EPYC).", "r²SCAN+rVV10 single point, 3 runs (4 atoms): from 3 s (50 k-points) to 15 s (392 k-points) on 4 vCPUs (Intel Xeon), summing to 24 s.", "r²SCAN+rVV10 relaxation (4 atoms, 81 k-points, 4 steps): 6 s on 4 vCPUs (Intel Xeon 6975P-C).", "r²SCAN+rVV10 single point with band energies, 2 runs (4 atoms, 81 k-points): 4 s (bands at 19 k-points) and 7 s (bands at 68 k-points) on 4 vCPUs (Intel Xeon 6975P-C).", "r²SCAN+rVV10+SOC single point with band energies, 2 runs (4 atoms, 50 k-points): 8 s (bands at 10 k-points) and 13 s (with a search for the band edges over many further k-points) on 4 vCPUs (Intel Xeon 6975P-C).", "Together these used 5.5 vCPU-minutes."]}}